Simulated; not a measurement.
{"formula": "RbCa2NpO6", "space_group": "R3", "property": "Mössbauer parameters", "of": {"nucleus": "237Np"}, "method": {"name": "r²SCAN", "program": "dft", "known_error": "In our tests its isomer shifts missed 6 measured ones by 6 mm/s on average, of a range of 92."}, "notes": ["The parameters are for atoms at rest. They are calculated with harder PAW data than usual. Velocities are for the γ ray of 59.54 keV. The coupling is eQVzz, for the ground level's tabulated quadrupole moment Q of +3886 mb (Stone, IAEA, INDC(NDS)-0833, 2021).", "The isomer shift is against NpAl₂, from the density at the nucleus by a straight line that is fitted to the measured shifts of 6 sites. So few sites, of which only one is in a metal, make the known error itself unsure. The one of Np(VI) was missed by 16 mm/s when it was left out of the fit. We haven't compared this nucleus's calculated couplings with measured ones.", "Spin–orbit coupling is left out, which can move the gradients at and beside Np. In our tests it moved some heavy elements' by next to nothing, and Bi's in Bi₂Se₃ by over half.", "The remaining notes are on the crystal's structure and ground state.", "Where empty 5f levels set the gap, that in r²SCAN can be far narrower than a hybrid functional's, and we haven't tested it against measurement.", "With spin–orbit coupling a gap in r²SCAN is usually too narrow, so it needn't be nearer the real one than the gap without."], "values": {"sites": {"Np": {"isomer_shift_mm_per_s": -82, "quadrupole_coupling_mm_per_s": 15.08, "Vzz_1e21_V_per_m2": 7.71, "asymmetry": 0, "Vzz_axis": "along c"}}}, "structure": {"cell": {"a": 5.948, "c": 16.008}, "sites": [["Rb", "3a", 0, 0, 0], ["Ca", "3a", 0, 0, 0.2146], ["Ca", "3a", 0, 0, 0.7372], ["Np", "3a", 0, 0, 0.5344], ["O", "9b", 0.0051, 0.3001, 0.4705], ["O", "9b", 0.1139, 0.7332, 0.281]], "relaxed_in": "r²SCAN", "starting_structure": "a calculated one from the Alexandria database"}, "ground_state": {"method": "r²SCAN", "program": "dft", "energy_above_hull_meV_per_atom": 92, "magnetic_order": "none"}, "run_times": {"this_property": ["r²SCAN single point with electric field gradients (10 atoms, 320 k-points, 800 eV cutoff): 72 s on 4 vCPUs (Intel Xeon)."]}}